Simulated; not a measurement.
{"material": "amorphous SiO₂/largely crystalline HfO₂ with an oxide layer of Ti, at 3.6×10¹⁴ cations/cm²", "family": "thinner and thicker dipole layers between amorphous silica and largely crystalline hafnia", "design": {"dopant": "Ti", "codopant": null, "share": 50, "cations": 4}, "added_cations_1e14_per_cm2": {"Ti": 3.63}, "method": "Learned potentials made this structure. NEP89 quenched the two films, and PET-MAD relaxed them, and then, with every mass set to 25 u, melted the middle of the stack at 5000 K, held it at 3200 K for 4.5 ps, cooled it to 1400 K in 9 ps and then to 100 K, and relaxed it. r²SCAN at 500 eV (PAW, Γ point, dipole correction) then relaxed it for up to 12 steps, towards 0.12 eV/Å. Atoms tagged 0 stayed where the potentials put them, and those tagged 2 moved as one body. The undoped stacks' and crystalline oxides' values were calculated beforehand in the DFT code, with the same PAW files. A threshold shift is the vacuum step of a blank, which is the same stack with a layer of HfO₂, less this stack's. The blank's layer has as many cations as this one. What HSE06 adds to the blank is taken from a blank with eight. No cell was tested for whether bonds still join the silica to the hafnia.", "check_against_measurements": "At this dose the method failed its check. With La, Al and Y, mean shifts from the blank were 0.165 V off, where predicting no shift gives 0.166, though the three came out in the measured order. From the stack with no layer, which wasn't the check's zero, they were 0.05 V off. The measured values were interpolated or scaled from other doses, and the other elements and quantities are unchecked at this one. Measured with Ti alone, in other stacks: about +0.25 V for 1 nm of its oxide (Maeng et al., Applied Physics Letters 96, 082905, 2010).", "limits": "There is no silicon channel, gate metal or fixed charge, and the layer was put at the interface by hand. The potentials have no explicit long-range electrostatics. PET-MAD's energies favour large dipoles more than r²SCAN's do, so it probably exaggerates differences between layers. The slab's free faces can set its gap. The melt's height is fixed by an assumed volume for each oxide, which the added thickness mostly repeats.", "note": "This is one small glass. Its step scatters from glass to glass by 0.6 to 1.2 V, depending on the layer, so only the mean of many is a prediction. A state's shares are as the DFT code divides it among the atoms, and another division would give other shares.", "zero_of_the_shifts": "The blank only adds HfO₂ to HfO₂, which should shift nothing, yet its vacuum step lies 0.21 ± 0.05 V from that of the stack with no layer, for an unknown cause. So the zero of these shifts is unsure by about that much, and those from the blank were mostly more negative than the measured ones. This layer's mean shift is negative from the blank and positive from the stack with no layer, so the calculation doesn't show which way it moves a threshold.", "threshold_shift_of_all_cells_V": {"mean": -0.083, "standard_error": 0.065, "cells": 126, "mean_from_the_stack_with_no_layer": 0.122}, "r2SCAN": {"vacuum_step_hafnia_less_silica_eV": -2.246, "slab_gap_eV": 3.017, "highest_filled_state_shares": {"O": 0.96, "Si": 0.04, "Hf": 0.0, "Ti": 0.0}, "lowest_empty_state_shares": {"O": 0.22, "Si": 0.0, "Hf": 0.06, "Ti": 0.71}, "threshold_shift_V": 0.381, "largest_force_left_eV_per_angstrom": 0.099, "dopants": {"Ti": {"effective_coordination_number": 4.15, "oxygen_bond_angstrom": 1.837, "share_of_its_oxygens_on_Si": 0.5, "share_of_its_oxygens_on_Hf": 0.43}}, "Si_O_Si_bridges": 41, "oxygens_on_one_Si": 14, "O_O_bonds": 0}, "structure_from_the_learned_potentials": {"cell_angstrom": [10.5, 10.5, 28.0], "elements": "O Si O O Si Si O O O O O Si O Si O Si O O Si O O O O Si Si O Si O Si O Si O O O Si Si O O Si O O O Si O Si O Si Si Si O O O Si Si O O O Si O O O O O O O Si O O O O O O O O O Hf Hf O O O O O O O O Hf O O O O O O O Hf O O O O O O Hf Hf O O O O Hf O Hf Hf O O O Hf Hf O O O O Hf O O O Hf O Hf O O O Hf Hf Hf O Hf O Hf O Hf Hf Hf Hf O O Hf O O O Ti O Ti O O O Ti O Ti", "tags": "100000110010011000101101101111001010101110010001001100001110001000001010212211122222122112221212211112211111122111121221112122222222221111221111111111111111", "positions_angstrom": [[8.538, 9.422, 9.748], [5.124, 1.172, 6.324], [5.323, 3.706, 8.662], [8.865, 1.651, 6.027], [7.66, 2.62, 6.546], [10.136, 1.412, 6.997], [6.498, 9.689, 12.056], [3.801, 1.174, 9.973], [8.237, 4.099, 6.294], [4.528, 6.225, 8.668], [1.191, 3.486, 14.301], [8.641, 9.618, 8.154], [7.549, 8.554, 5.303], [2.408, 0.3, 12.252], [2.185, 9.983, 10.828], [0.167, 6.698, 8.688], [8.772, 8.165, 7.452], [3.753, 8.69, 9.129], [3.122, 10.205, 9.514], [9.89, 0.076, 7.876], [7.53, 2.338, 12.702], [2.704, 1.928, 12.053], [0.75, 8.021, 7.892], [7.586, 5.478, 12.149], [10.407, 5.491, 11.287], [2.434, 0.303, 8.188], [2.911, 6.892, 15.575], [7.55, 7.009, 11.644], [2.796, 2.398, 10.472], [3.244, 3.902, 9.953], [5.025, 7.752, 8.713], [9.002, 6.321, 5.484], [6.398, 1.922, 10.381], [10.246, 2.674, 8.026], [7.606, 2.703, 11.149], [6.013, 2.256, 8.859], [10.363, 8.278, 13.997], [3.163, 4.462, 7.265], [10.329, 2.804, 9.668], [10.401, 4.314, 10.203], [1.068, 0.136, 13.148], [3.552, 1.296, 5.944], [1.809, 5.321, 6.963], [8.779, 0.174, 14.248], [9.44, 5.14, 6.512], [1.423, 5.681, 8.516], [2.34, 0.419, 6.578], [0.157, 2.774, 15.34], [8.935, 7.883, 5.844], [7.305, 10.165, 7.43], [1.161, 5.371, 12.321], [9.065, 3.118, 14.978], [4.047, 4.688, 8.657], [1.264, 8.144, 6.343], [5.156, 1.198, 7.962], [0.493, 4.634, 6.242], [6.162, 8.049, 9.752], [1.214, 5.081, 13.912], [9.031, 2.231, 10.476], [9.471, 5.82, 7.99], [0.996, 1.225, 6.173], [10.416, 8.448, 5.439], [9.199, 5.319, 12.352], [2.024, 6.709, 6.096], [6.22, 2.295, 5.834], [6.49, 9.203, 6.382], [7.465, 2.416, 8.15], [5.609, 8.139, 7.237], [10.396, 6.827, 10.304], [2.268, 9.375, 6.056], [1.255, 2.134, 10.0], [5.518, 10.246, 5.647], [4.498, 5.022, 22.647], [0.402, 1.219, 15.588], [6.983, 10.27, 20.88], [8.458, 3.271, 22.267], [8.768, 4.843, 16.188], [6.743, 4.422, 15.987], [3.016, 5.376, 18.641], [1.733, 3.268, 20.881], [4.5, 8.52, 22.644], [6.98, 3.272, 20.884], [9.705, 3.279, 20.679], [4.501, 1.52, 22.644], [1.127, 2.015, 18.984], [5.868, 5.022, 21.174], [4.458, 10.273, 20.687], [4.322, 6.353, 16.264], [8.232, 4.052, 18.022], [1.733, 6.767, 20.883], [2.058, 1.516, 22.694], [9.753, 1.523, 22.633], [8.287, 6.716, 15.295], [0.619, 5.018, 21.166], [5.676, 8.086, 14.335], [7.312, 8.522, 22.695], [2.057, 5.015, 22.696], [6.251, 1.714, 19.054], [8.376, 9.186, 18.187], [7.027, 1.746, 16.579], [7.52, 1.636, 14.505], [0.622, 8.517, 21.164], [4.454, 6.773, 20.689], [4.176, 2.966, 17.677], [1.502, 6.814, 16.457], [10.305, 9.184, 16.28], [4.809, 6.654, 18.406], [0.525, 8.436, 19.032], [6.256, 6.41, 15.142], [0.623, 1.517, 21.163], [7.313, 1.52, 22.694], [6.674, 6.76, 17.264], [5.303, 10.092, 17.247], [0.032, 10.158, 18.016], [6.992, 0.273, 17.952], [2.058, 8.519, 22.695], [10.46, 5.611, 14.838], [6.982, 6.77, 20.884], [1.735, 10.268, 20.878], [9.887, 3.028, 18.58], [5.764, 4.952, 19.027], [0.129, 3.64, 16.759], [9.751, 5.023, 22.64], [6.176, 3.349, 17.703], [9.753, 8.519, 22.635], [8.459, 6.769, 22.268], [4.453, 3.276, 20.689], [9.705, 6.772, 20.679], [7.311, 5.02, 22.697], [3.203, 3.267, 22.273], [8.459, 10.269, 22.265], [5.87, 1.52, 21.173], [9.708, 10.271, 20.679], [3.205, 10.267, 22.27], [6.023, 8.182, 19.125], [7.968, 7.351, 18.626], [9.15, 1.191, 18.194], [2.817, 3.426, 18.948], [3.205, 6.767, 22.273], [5.871, 8.521, 21.172], [3.457, 9.477, 17.106], [0.639, 4.797, 19.094], [9.579, 6.5, 17.525], [1.282, 6.645, 18.417], [5.863, 0.569, 14.435], [3.166, 7.916, 18.286], [1.925, 0.004, 17.584], [5.352, 9.675, 13.468], [3.084, 8.496, 15.407], [10.46, 10.157, 14.494], [2.576, 5.882, 14.355], [6.658, 5.386, 13.462], [7.266, 4.312, 11.047], [10.055, 7.406, 15.463], [3.657, 10.057, 12.961], [7.36, 8.616, 10.908]]}, "structure_after_r2SCAN": {"cell_angstrom": [10.5, 10.5, 28.0], "elements": "O Si O O Si Si O O O O O Si O Si O Si O O Si O O O O Si Si O Si O Si O Si O O O Si Si O O Si O O O Si O Si O Si Si Si O O O Si Si O O O Si O O O O O O O Si O O O O O O O O O Hf Hf O O O O O O O O Hf O O O O O O O Hf O O O O O O Hf Hf O O O O Hf O Hf Hf O O O Hf Hf O O O O Hf O O O Hf O Hf O O O Hf Hf Hf O Hf O Hf O Hf Hf Hf Hf O O Hf O O O Ti O Ti O O O Ti O Ti", "tags": "100000110010011000101101101111001010101110010001001100001110001000001010212211122222122112221212211112211111122111121221112122222222221111221111111111111111", "positions_angstrom": [[8.562, 9.411, 9.747], [5.124, 1.172, 6.324], [5.323, 3.706, 8.662], [8.865, 1.651, 6.027], [7.66, 2.62, 6.546], [10.136, 1.412, 6.997], [6.69, 9.764, 12.063], [3.854, 1.195, 9.937], [8.237, 4.099, 6.294], [4.528, 6.225, 8.668], [1.627, 3.578, 14.284], [8.641, 9.618, 8.154], [7.549, 8.554, 5.303], [2.654, 0.363, 12.273], [2.345, 10.0, 10.896], [0.167, 6.698, 8.688], [8.772, 8.165, 7.452], [3.753, 8.69, 9.129], [3.162, 10.218, 9.503], [9.89, 0.076, 7.876], [7.722, 2.36, 12.7], [2.843, 1.993, 12.031], [0.75, 8.021, 7.892], [7.816, 5.499, 12.154], [10.606, 5.498, 11.306], [2.434, 0.303, 8.188], [3.382, 6.955, 15.54], [7.754, 7.015, 11.608], [2.846, 2.412, 10.444], [3.248, 3.927, 9.946], [5.025, 7.752, 8.713], [9.002, 6.321, 5.484], [6.438, 1.988, 10.398], [10.246, 2.674, 8.026], [7.695, 2.726, 11.139], [6.013, 2.256, 8.859], [10.759, 8.367, 14.046], [3.163, 4.462, 7.265], [10.401, 2.802, 9.662], [10.559, 4.287, 10.26], [1.333, 0.212, 13.195], [3.552, 1.296, 5.944], [1.809, 5.321, 6.963], [9.106, 0.26, 14.356], [9.44, 5.14, 6.512], [1.423, 5.681, 8.516], [2.34, 0.419, 6.578], [0.599, 2.845, 15.321], [8.935, 7.883, 5.844], [7.305, 10.165, 7.43], [1.407, 5.451, 12.304], [9.507, 3.179, 14.961], [4.047, 4.688, 8.657], [1.264, 8.144, 6.343], [5.156, 1.198, 7.962], [0.493, 4.634, 6.242], [6.135, 8.027, 9.805], [1.612, 5.171, 13.887], [9.091, 2.234, 10.44], [9.471, 5.82, 7.99], [0.996, 1.225, 6.173], [10.416, 8.448, 5.439], [9.418, 5.327, 12.395], [2.024, 6.709, 6.096], [6.22, 2.295, 5.834], [6.49, 9.203, 6.382], [7.465, 2.416, 8.15], [5.609, 8.139, 7.237], [10.478, 6.818, 10.314], [2.268, 9.375, 6.056], [1.313, 2.094, 9.986], [5.518, 10.246, 5.647], [5.113, 5.111, 22.679], [0.841, 1.298, 15.614], [7.597, 10.36, 20.911], [9.072, 3.36, 22.298], [9.246, 4.905, 16.193], [7.233, 4.49, 16.038], [3.598, 5.484, 18.694], [2.347, 3.357, 20.912], [5.115, 8.609, 22.675], [7.594, 3.361, 20.915], [10.32, 3.369, 20.711], [5.115, 1.61, 22.676], [1.677, 2.087, 19.03], [6.482, 5.111, 21.206], [5.072, 10.362, 20.718], [4.778, 6.399, 16.241], [8.769, 4.107, 18.057], [2.347, 6.857, 20.914], [2.673, 1.605, 22.726], [10.367, 1.612, 22.664], [8.742, 6.774, 15.314], [1.234, 5.107, 21.197], [6.112, 8.189, 14.385], [7.927, 8.611, 22.726], [2.672, 5.105, 22.727], [6.812, 1.788, 19.098], [8.916, 9.251, 18.242], [7.517, 1.808, 16.62], [7.86, 1.734, 14.525], [1.237, 8.606, 21.195], [5.069, 6.862, 20.72], [4.719, 3.079, 17.722], [2.012, 6.867, 16.476], [10.765, 9.257, 16.336], [5.354, 6.753, 18.431], [1.108, 8.517, 19.066], [6.699, 6.508, 15.164], [1.237, 1.606, 21.194], [7.928, 1.609, 22.725], [7.152, 6.874, 17.272], [5.827, 10.14, 17.303], [0.548, 10.229, 18.074], [7.516, 0.338, 17.989], [2.673, 8.608, 22.726], [10.9, 5.691, 14.866], [7.596, 6.86, 20.916], [2.35, 10.358, 20.909], [10.439, 3.108, 18.595], [6.36, 5.07, 19.061], [0.603, 3.704, 16.748], [10.366, 5.112, 22.671], [6.722, 3.43, 17.755], [10.367, 8.608, 22.666], [9.073, 6.858, 22.299], [5.067, 3.365, 20.72], [10.32, 6.861, 20.71], [7.925, 5.11, 22.729], [3.818, 3.356, 22.304], [9.073, 10.358, 22.296], [6.484, 1.609, 21.204], [10.323, 10.361, 20.71], [3.82, 10.356, 22.302], [6.587, 8.26, 19.172], [8.484, 7.408, 18.638], [9.687, 1.277, 18.246], [3.353, 3.536, 18.97], [3.819, 6.856, 22.304], [6.485, 8.61, 21.204], [3.969, 9.57, 17.069], [1.247, 4.859, 19.101], [10.07, 6.571, 17.544], [1.856, 6.739, 18.435], [6.21, 0.638, 14.498], [3.714, 8.016, 18.268], [2.427, 0.054, 17.576], [5.638, 9.764, 13.529], [3.556, 8.563, 15.39], [10.799, 10.24, 14.571], [2.982, 5.992, 14.292], [6.948, 5.435, 13.507], [7.429, 4.348, 11.065], [10.5, 7.483, 15.506], [3.942, 10.203, 12.993], [7.404, 8.604, 10.892]]}, "run_times": ["melt and quench of 2 cells with the learned potential PET-MAD, 64 runs (156 atoms): 2,020 to 5,730 s each on 4 vCPUs (AMD EPYC, Intel Xeon).", "r²SCAN relaxation, 128 runs (156 atoms): 102 to 724 s each on 16 vCPUs (AMD EPYC, Intel Xeon).", "HSE06 single point, 4 runs (156 atoms): 364 to 575 s each on 16 vCPUs (AMD EPYC)."]}